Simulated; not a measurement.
{"formula": "HfSnS3", "space_group": "P2_1/m", "property": "band gap", "method": {"name": "HSE06, without phonons or spin–orbit coupling, but for the values that name the coupling", "program": "dft", "known_error": "In our tests on 27 semiconductors to which it gave under 1 eV, HSE06 missed the measured gap by 0.2 eV on average."}, "notes": ["The change that spin–orbit coupling makes to the gap is from HSE06 made self-consistent with it.", "Coordinates of k are in the reciprocal axes of the conventional cell."], "structure": {"cell": {"a": 7.239, "b": 3.683, "c": 8.962, "beta": 93.09}, "sites": [["Hf", "2e", 0.0635, 0.25, 0.1899], ["Sn", "2e", 0.4599, 0.25, 0.7999], ["S", "2e", 0.0878, 0.25, 0.6747], ["S", "2e", 0.3679, 0.25, 0.3433], ["S", "2e", 0.801, 0.25, 0.9792]], "relaxed_in": "r²SCAN+rVV10", "starting_structure": "a calculated one from the Alexandria database"}, "values": {"band_gap_eV": 0.93, "gap_type": "indirect", "valence_top_at": "zone-boundary point k = (0.5, 0, 0)", "conduction_bottom_at": "Γ", "least_direct_gap_eV": 1.07, "least_direct_gap_at": "zone-boundary point k = (0.5, 0, 0)", "band_gap_with_spin_orbit_eV": 0.93, "least_direct_gap_with_spin_orbit_eV": 1.07}, "ground_state": {"method": "r²SCAN+rVV10", "program": "dft", "energy_above_hull_meV_per_atom": 92, "band_gap_eV": 0.56, "band_gap_with_spin_orbit_eV": 0.56, "magnetic_order": "none"}, "notes_on_the_results": {"notes": ["The remaining notes are on the crystal's structure and ground state.", "The crystal lies 92 meV per atom above another structure of this formula, a measured one (COD 2020347) in space group Pnma."]}, "run_times": {"this_property": ["HSE06 single point with band energies, 2 runs (10 atoms): 12 s (18 k-points, bands at 1 k-point) and 27 s (72 k-points, bands at 5 k-points) on 16 vCPUs (AMD EPYC).", "HSE06+SOC single point with band energies (10 atoms, 18 k-points, bands at 1 k-point): 53 s on 16 vCPUs (AMD EPYC).", "Together these used 25 vCPU-minutes."]}}